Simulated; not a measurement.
{"formula": "RbGeB3O7", "space_group": "Pna2_1", "property": "piezoelectric response", "method": {"name": "r²SCAN, from the Berry phases and stresses of strained cells, the Born charges and the vibrations at Γ, at 0 K", "program": "dft", "known_error": "In our tests of r²SCAN on three crystals like wurtzite, d₃₃ was 2 to 20% from the measured one, and a soft crystal's coefficients, or those whose electrons' and atoms' parts largely cancel, can be much further off."}, "notes": ["The coefficients are the independent ones of one domain, in Voigt's notation, with x along a and y in the plane of a and b. e is for a held strain, and d for a free crystal. Both change sign in the inverted crystal.", "The remaining notes are on the crystal's structure and ground state.", "The gap in r²SCAN is typically 20 to 30% too narrow, by our tests."], "structure": {"cell": {"a": 9.402, "b": 9.477, "c": 6.974}, "sites": [["Rb", "4a", 0.0166, 0.1729, 0], ["Ge", "4a", 0.241, 0.6007, 0.0175], ["B", "4a", 0.026, 0.2756, 0.5524], ["B", "4a", 0.1506, 0.4254, 0.3113], ["B", "4a", 0.1763, 0.4829, 0.6427], ["O", "4a", 0.0616, 0.3187, 0.3554], ["O", "4a", 0.0861, 0.1353, 0.5916], ["O", "4a", 0.0846, 0.3799, 0.6922], ["O", "4a", 0.1273, 0.7374, 0.0771], ["O", "4a", 0.1916, 0.4385, 0.1229], ["O", "4a", 0.2037, 0.5151, 0.4503], ["O", "4a", 0.2511, 0.0669, 0.2691]], "relaxed_in": "r²SCAN", "starting_structure": "a measured one from the Crystallography Open Database"}, "values": {"largest_longitudinal_e_C_per_m2": 0.14, "largest_longitudinal_d_pC_per_N": 2.2, "largest_shear_d_pC_per_N": 6.1, "size_of_hydrostatic_d_pC_per_N": 1.6, "largest_longitudinal_g_mV_m_per_N": 44.1, "largest_thickness_coupling_k2_percent": 0.4, "largest_shear_thickness_coupling_k2_percent": 0.9, "largest_clamped_film_e31f_C_per_m2": 0.14, "largest_harvesting_figure_GPa": 0.4, "e_C_per_m2": {"e15": 0.06, "e24": 0.1, "e31": 0.04, "e32": 0.09, "e33": -0.14}, "d_pC_per_N": {"d15": 6.1, "d24": 3.2, "d31": 0.1, "d32": 2.9, "d33": -1.5}, "elastic_constants_GPa": {"C11": 66.0, "C12": 19.9, "C13": 17.8, "C22": 38.7, "C23": 14.6, "C33": 124, "C44": 32.9, "C55": 10.5, "C66": 28.4}}, "ground_state": {"method": "r²SCAN", "program": "dft", "energy_above_hull_meV_per_atom": 0, "magnetic_order": "none"}, "notes_on_the_results": {"notes": ["The longitudinal e is largest in size along c, at −0.14 C/m². Of that, +0.34 comes from the electrons with the atoms held, and −0.48 from the atoms' shifts.", "A plate's most nearly longitudinal thickness vibration has a coupling k² of up to 0.4%, with the plate's normal along (x, y, z) = (0.00, 0.97, 0.25). Along it, the static permittivity with the cell held is 5.4, and the stiffness against stretching is 44 GPa. A shear thickness vibration's k² is up to 0.9%, with the normal along (x, y, z) = (0.00, 0.61, 0.79). Its motion is along (x, y, z) = (0.00, 0.94, −0.34), with an e of 0.11 C/m² in size and a stiffness at zero field of 26.8 GPa. The static permittivity along that normal is 5.3.", "In a film that its substrate holds in the plane, the transverse coefficient e₃₁,f, which is the charge on its faces for a stretch in the plane, is up to 0.14 C/m² in size, with the film's normal along (x, y, z) = (0.00, 0.92, 0.39). With that normal, e₃₁,f is −0.14 C/m² for a stretch along (x, y, z) = (0.00, −0.39, 0.92), against −0.02 for one across that. Of the −0.14, +0.25 comes from the electrons with the atoms held, and −0.39 from the atoms' shifts. The harvesting figure e₃₁,f²/ε is up to 0.40 GPa, with the normal along (x, y, z) = (0.00, 0.92, 0.39), where the film's relative permittivity is 5.4.", "In size, the largest longitudinal d is 2.2 pC/N, along (x, y, z) = (0.85, 0.00, 0.52). The largest voltage coefficient g of a plate with electrodes on its faces, which is d over the free crystal's permittivity, both along its normal, is 44.1 mV m/N, along (x, y, z) = (0.00, 0.85, 0.52). The largest shear coefficient of any cut is 6.1 pC/N in size, with the field along a, and the shear in a plane that contains the field. The hydrostatic coefficient, which is the polarisation that an equal pressure on all sides gives, is 1.6 pC/N in size. For a field along the polar axis, in whichever sense gives the larger result, the least of the three principal strain coefficients is −1.5 pC/N."]}, "run_times": {"this_property": ["r²SCAN DFPT Γ-point phonons, permittivity and Born charges with their ground state (48 atoms, 16 k-points, further k-points of its own for the field's response): 6.8 min on 4 vCPUs (Intel Xeon 6975P-C).", "r²SCAN single point with Berry-phase polarisation, 7 runs (48 atoms, 36 k-points): 22 to 29 s each on 16 vCPUs (Intel Xeon), summing to 2.9 min.", "Together these used 73 vCPU-minutes."]}}